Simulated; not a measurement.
{"formula": "NH4V3O7", "space_group": "P-1", "property": "band gap", "method": {"name": "HSE06, without phonons or spin–orbit coupling", "program": "dft", "known_error": "In our tests on seven magnetic oxides of Ti or V, HSE06's gap was 0.9 to 2.2 eV wider than the measured one."}, "notes": ["The least direct gap is taken within one spin.", "HSE06's band edges were sought on its k-mesh, at points where the ground state's bands lie at or near their edges, and where its own levels pointed to a narrower gap. So a place that symmetry doesn't fix is usually taken from those bands, and is only rough.", "HSE06 can hold up moments and open a false gap in a compound that is really a metal, as many with one d electron or a mixed valence are.", "Coordinates of k are in the reciprocal axes of the conventional cell.", "The remaining notes are on the crystal's structure and ground state.", "r²SCAN+U+rVV10 can choose the wrong magnetic order, or give one to a crystal that really has none.", "A U can give moments to a compound with one d electron that really has none, as it does the metal SrVO₃, and VO₂, whose ions really pair."], "caution": "The crystal's structure or ground state is in some doubt; see the notes after the results.", "values": {"band_gap_eV": 2.19, "gap_type": "indirect", "valence_top_at": "near k = (−0.47, 0.37, 0.37)", "conduction_bottom_at": "near k = (−0.38, 0.62, 0.62)", "least_direct_gap_eV": 2.24, "least_direct_gap_at": "near k = (−0.38, 0.38, 0.12)", "sizes_of_the_largest_moments_within_atomic_spheres_μB": {"V": 0.72}}, "structure": {"cell": {"a": 3.712, "b": 8.264, "c": 9.9, "alpha": 92.7, "beta": 100.34, "gamma": 102.78}, "sites": [["N", "2i", 0.0761, 0.2634, 0.4176], ["H", "2i", 0.0539, 0.6496, 0.628], ["H", "2i", 0.1103, 0.8139, 0.5341], ["H", "2i", 0.1713, 0.1978, 0.3461], ["H", "2i", 0.2961, 0.3229, 0.4937], ["V", "2i", 0.286, 0.8486, 0.2305], ["V", "2i", 0.3446, 0.139, 0.0541], ["V", "2i", 0.3875, 0.4388, 0.8283], ["O", "2i", 0.1342, 0.6143, 0.1581], ["O", "2i", 0.1969, 0.8955, 0.9954], ["O", "2i", 0.2599, 0.1862, 0.8289], ["O", "2i", 0.3348, 0.4889, 0.671], ["O", "2i", 0.3703, 0.8481, 0.3961], ["O", "2i", 0.3958, 0.0967, 0.2208], ["O", "2i", 0.4715, 0.3709, 0.0724]], "relaxed_in": "r²SCAN+U+rVV10 (U = 1 eV on V)", "starting_structure": "a calculated one from the Materials Project"}, "ground_state": {"method": "r²SCAN+U+rVV10", "program": "dft", "energy_above_hull_meV_per_atom": 40, "band_gap_eV": 0.91, "magnetic_order": "ferromagnetic", "kind_of_order_is_decided_in_this_method": false}, "notes_on_the_results": {"notes": ["At their nearest, the two edges' k-points lie 0.28 Å⁻¹ apart.", "Both edges belong to the majority spin.", "The remaining notes are on the crystal's structure and ground state.", "The crystal's relaxation began in space group C2/m with 30 atoms in the primitive cell, and didn't keep that symmetry.", "The magnetic order is undecided, since an order that lay near or below parallel spins in rougher runs has no final run on this structure."]}, "run_times": {"this_property": ["HSE06 single point with band energies (30 atoms, 32 k-points, bands at 10 k-points, spin-polarised): 2.2 min on 16 vCPUs (AMD EPYC)."]}}